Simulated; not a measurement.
{"property": "adsorption energy", "adsorbate": "C4F6", "adsorbate_name": "hexafluorobutadiene", "adsorbate_formula": "C4F6", "surface": "bare α-Al₂O₃(0001)", "series": ["Adsorption of the fluorocarbons on bare α-Al₂O₃(0001), changing the carbon frame", "Adsorption of C4F6 on bare oxides, changing the oxide", "Adsorption of C4F6 on α-Al₂O₃(0001), changing how the surface is ended"], "definition": "The energy of the slab with one adsorbate, less those of the relaxed clean slab and the free adsorbate, so that a negative one means binding. It has no zero-point, thermal or spin–orbit term.", "method": "Plane-wave PAW DFT, with a dipole correction and Gaussian smearing of 0.01 eV, extrapolated to none. r²SCAN+rVV10 relaxed the slabs at a cutoff of 570 eV with the Γ point. rev-vdW-DF2, RPBE-D3, HSE06-D3 and ωB97M-V are self-consistent single points on those structures, at 510 eV (570 for ωB97M-V). D3 is the dftd3 library's, with zero damping for RPBE and Becke–Johnson damping for HSE06. The free adsorbate is in a box, at Γ, relaxed from a conformer that the learned potential OrbMol chose. The DFT code's cutoffs are the middle of a smooth edge, and its single points have its search for lower electronic states. The slab's runs have no spin, and that with the adsorbate was tested for a magnetic state.", "slab": "The slab was cut from the bulk crystal, with 4 Al–O₃–Al layers, of which the lowest is held. Its back is bare and relaxed. Its cell has 56 Al and 84 O, and one adsorbate on one side, which is 0.73 per nm².", "search": "The learned potential PET-MAD with D3 and another learned potential proposed poses from 240 starts and 64 further moves. DFT took a few steps in 10 trials, and went on to relax 2. The search was for the whole molecule, and didn't look for its reactions, whose products may lie much lower. Starts were put in contact, so a barrier may lie between the gas and a structure here.", "known_errors": "Against 25 measured energies of small molecules on bare MgO, TiO₂ and ZnO, r²SCAN+rVV10 passed our check. It missed them by 0.12 eV on average (20% of their mean), always binding too strongly, and changes between like cases by 0.08 eV (23%). The other methods' errors in the energies were 9% in rev-vdW-DF2, 17% in RPBE-D3, 24% in HSE06-D3 and 19% in ωB97M-V. None of those adsorbates had F, so this case counts as unchecked. In 76 adsorptions of molecules on silicon and, less often, its oxide and nitride, mostly weak ones, the mean differences from our values corrected to CCSD(T) were 8% (0.05 eV) for r²SCAN+rVV10, 10% for rev-vdW-DF2, 12% for ωB97M-V, 15% for RPBE-D3 and 17% for HSE06-D3. In 70 random cases, two searches that were at least as thorough as this one differed by over 0.05 eV in five (by up to 1.2 eV, or about 50%), and in a sixth only one of them found a minimum with the molecule whole. So a lower structure is missed in a few per cent or more. In 25 cases, 1.3 to 2 times the area moved the energy by 0.02 eV on average (1%), and 0.19 at most. In 27 cases on nine crystalline faces, a slab half as thick again moved it by 0.01 eV on average (1%) and 0.08 at most, but on rutile TiO₂(110) the thickness moved it by up to 0.3 eV (12%).", "adsorption_energy_eV": {"r²SCAN+rVV10": -1.46, "rev-vdW-DF2": -1.07, "RPBE-D3": -0.77, "HSE06-D3": -1.26, "ωB97M-V": -1.47}, "agreement": "The 5 functionals agree on the sign. They span 0.70 eV, or 48% of r²SCAN+rVV10's value.", "log10_of_the_desorption_rate_per_s": {"about": "Only an estimate, which takes the binding energy for the barrier. Its prefactor of 1e16 per second is assumed, and could be off by two or three powers of ten. Each 0.1 eV of error in the energy is about another, and r²SCAN+rVV10 mostly binds too strongly, so the true rate is probably higher, and may lie outside the range. A reaction may come first.", "150 °C": {"r²SCAN+rVV10": -1, "range_over_the_functionals": [-2, 7]}, "300 °C": {"r²SCAN+rVV10": 3, "range_over_the_functionals": [3, 9]}}, "in_r²SCAN+rVV10": {"geometry": {"about": "A bond here is a distance within 0.4 Å of the sum of two covalent radii, or 0.3 Å with H.", "binding": "1 of its C is bonded to 1 O of the surface; 1 of its C is bonded to 1 Al of the surface; 1 of its F is bonded to 1 Al of the surface. Within the slab 3 Al–O bonds formed.", "bonds_to_the_surface": {"adsorbate C (which had bonds to 1 C and 2 F) to surface O (which had bonds to 3 Al)": {"ang": [1.41], "bond_index_ICOBI": [0.94]}, "adsorbate C (which had bonds to 1 C and 2 F) to surface Al (which had bonds to 3 O)": {"ang": [2.06], "bond_index_ICOBI": [0.57]}, "adsorbate F (which had bonds to 1 C) to surface Al (which had bonds to 3 O)": {"ang": [1.92], "bond_index_ICOBI": [0.29]}}, "height_of_its_lowest_C_over_the_outermost_Al_and_O_ang": 1.63, "its_most_changed_bonds_free_and_adsorbed_ang": {"C–C": [[1.333, 1.507], [1.333, 1.501], [1.437, 1.337]], "C–F": [[1.349, 1.44], [1.309, 1.377], [1.312, 1.376], [1.308, 1.357]]}, "largest_move_in_the_slab_but_for_H_ang": {"Al": 0.68}, "shortest_distance_to_its_periodic_images_ang": 7.72}, "parts_of_the_energy_eV": {"straining_the_slab": 2.98, "straining_the_adsorbate": 3.38, "joining_the_two_in_those_shapes": -7.82}, "rVV10's_term_within_the_whole_eV": -0.51, "bader_charges_e": {"net_on_the_adsorbate's_atoms": -0.35, "at_its_closest_bonds_before_and_after": {"surface O (which had bonds to 3 Al)": [-1.71, -1.43], "adsorbate C (which had bonds to 1 C and 2 F)": [1.26, 1.86], "adsorbate F (which had bonds to 1 C)": [-0.65, -0.7], "surface Al (which had bonds to 3 O)": [2.55, 2.54]}}, "dipole_of_the_free_adsorbate_debye": 1.0, "shift_of_the_vacuum_level_on_adsorption_eV": 0.87, "other_relaxed_structures": [{"binding": "2 of its F are each bonded to 1 Al of the surface.", "closest_bonds": ["adsorbate F (which had bonds to 1 C) to surface Al (which had bonds to 3 O), 2.00 Å", "adsorbate F (which had bonds to 1 C) to surface Al (which had bonds to 3 O), 2.12 Å"], "energy_from_the_same_zero_eV": -1.14}], "structure": {"about": "In Å, from the slab's nearest atom, with z along the outward normal.", "cell_ang": [[12.576, 0.0, 0.0], [-6.288, 10.891, 0.0], [0.0, 0.0, 28.0]], "adsorbate": ["F -1.12 0.03 1.93", "C 0.13 0.12 1.40", "F 0.83 -0.92 1.84", "C 0.73 1.39 1.93", "F -0.26 2.44 1.88", "C 1.93 1.82 2.34", "F 1.99 3.12 2.66", "C 3.30 1.23 2.25", "F 4.06 1.77 3.27", "F 3.26 -0.13 2.49"], "nearest_atoms_of_the_slab": ["O 0.00 0.00 0.00", "Al -0.57 3.09 0.10", "Al 3.88 1.51 0.29", "O 0.94 2.49 -0.41", "O 1.89 -2.18 -0.34", "O -1.86 2.04 -0.29", "O -2.63 -0.60 -0.28", "Al 0.31 -1.66 -0.82", "O 2.60 0.51 -0.38", "Al -1.54 0.53 -1.13", "O -0.85 4.72 -0.27", "O 3.63 3.13 -0.32", "O -0.98 -2.67 -0.28", "O 4.53 -1.48 -0.27", "O 5.42 0.95 -0.30", "Al 1.32 1.11 -1.55", "O 1.71 5.10 -0.26", "Al 3.03 -1.05 -1.11", "Al -4.21 -0.02 -0.07", "Al 2.14 3.61 -1.16"]}}, "orbital_levels_from_the_vacuum_eV": {"about": "A thin slab's edges differ from a thick crystal's, and may be those of either face. An empty level within 1.2 eV of the vacuum is left out.", "r²SCAN+rVV10": {"clean_slab_over_the_whole_zone": {"highest_filled": -6.63, "lowest_empty": -1.29}, "free_adsorbate": {"highest_filled": -6.39, "lowest_empty": -1.8}, "with_the_adsorbate_on_the_mesh": {"highest_filled": -6.53, "lowest_empty": -2.35, "shares_of_those_on_the_adsorbate": [0.75, 0.88]}}, "HSE06": {"clean_slab_over_the_whole_zone": {"highest_filled": -7.37}, "free_adsorbate": {"highest_filled": -7.12, "lowest_empty": -1.49}, "with_the_adsorbate_on_the_mesh": {"highest_filled": -7.24, "lowest_empty": -2.03, "shares_of_those_on_the_adsorbate": [0.75, 0.04]}}}, "runs_below": "They are those on the slab with its adsorbate, and any that ran out of memory. The references' had like inputs, and are left out with their warnings. The first steps were stopped after six on purpose, which the DFT code can call a failure.", "run_times": ["relaxations with a learned potential, and not DFT (150 atoms): 28 s on one shared H100.", "search for poses with the learned potential PET-MAD-S 1.6.0 and D3 (150 atoms): 1,070 s on 16 vCPUs (Intel Xeon).", "r²SCAN+rVV10 first steps from several poses in the DFT code, 3 runs (150 atoms): 300 to 431 s each on 8 vCPUs (AMD EPYC, Intel Xeon).", "r²SCAN+rVV10 relaxation (150 atoms): 111 s on 8 vCPUs (AMD EPYC).", "r²SCAN+rVV10 single point, 2 runs (150 atoms): 231 to 419 s each on 8 vCPUs (AMD EPYC).", "rev-vdW-DF2 and RPBE single points (150 atoms): 56 s on 8 vCPUs (AMD EPYC).", "HSE06 single point (150 atoms): 15 s on one H200.", "ωB97M-V single point (150 atoms): 18 s on one H200."]}